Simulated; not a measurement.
{"formula": "Ac3Re2O10", "space_group": "C2/m", "property": "refractive index and optical absorption", "method": {"name": "r²SCAN by independent particles, moved to HSE06's gap, without excitons, local fields, phonons or spin–orbit coupling", "program": "dft", "known_error": "We have no test on magnets, and in our tests on 54 other crystals with direct gaps over 1.2 eV, it missed the refractive index measured below the gap by 3% on average."}, "notes": ["Spin–orbit coupling, which is left out, may change the gap and this spectrum.", "The onsets share the error of HSE06's gap. We have no test on such magnets, and in our tests on 44 magnetic insulators of 3d metals HSE06 missed the measured gap by 0.7 eV on average.", "The remaining notes are on the crystal's structure and ground state.", "r²SCAN can choose the wrong magnetic order, or give one to a crystal that really has none."], "caution": "Some of these results are doubtful; see the notes after them.", "values": {"refractive_index_at_long_wavelengths": 2.5, "electronic_permittivity": 6.3, "refractive_index_at_589_nm": 2.24, "refractive_index_at_589_nm_by_polarisation": {"nearly perpendicular to the ab plane": 2.29, "at 8° from b": 2.04, "at 10° from a": 2.29}, "birefringence_at_long_wavelengths": 0.455, "birefringence_at_589_nm": 0.256, "abbe_number": null, "onset_of_direct_absorption_at_1_per_μm_eV": 1.4, "onset_above_band_gap_eV": 0.15, "onset_of_direct_absorption_at_10_per_μm_eV": 1.41, "direct_absorption_at_589_nm_per_μm": 11, "efficiency_of_an_ideal_solar_cell_0.5_μm_thick_by_direct_absorption_percent": 25.6}, "structure": {"cell": {"a": 8.1, "b": 8.084, "c": 7.252, "beta": 116.04}, "sites": [["Ac", "2a", 0, 0, 0], ["Ac", "4h", 0, 0.2579, 0.5], ["Re", "4i", 0.3658, 0, 0.8266], ["O", "4i", 0.1014, 0, 0.7226], ["O", "4i", 0.3223, 0, 0.5314], ["O", "4i", 0.3604, 0, 0.0976], ["O", "8j", 0.1345, 0.2706, 0.2092]], "relaxed_in": "r²SCAN", "starting_structure": "a guess, made by putting other elements into another crystal's structure, and relaxing or resizing it with learned potentials"}, "ground_state": {"method": "r²SCAN", "program": "dft", "energy_above_hull_meV_per_atom": 0, "magnetic_order": "antiferromagnetic"}, "notes_on_the_results": {"notes": ["Every transition is moved up by 0.78 eV, which makes the least direct gap 1.40 eV, as in HSE06. The band gap in HSE06 is 1.25 eV, and without phonons nothing is absorbed between the two.", "The transition across r²SCAN's least direct gap is weak: its Kane energy 2|p|²/m is 0.02 eV, as a mean over polarisations. The first transition at that point whose mean Kane energy is 1 eV or more lies 2.75 eV higher. But absorption is strong just above that gap, so the transition across the least direct gap doesn't describe the edge.", "Up to 8 eV, the mean ε₂, smoothed by 0.1 eV, has peaks of 3.6 at 1.5 eV, 3.0 at 1.9 eV and 8.5 at 4.3 eV.", "Light of 589 nm lies above the direct gap, so the index there is the real part of a complex one, which we haven't tested and which can change fast with the wavelength. The mean index doesn't rise from 656 nm to 486, where it is 2.45 and 2.20, so it has no Abbe number.", "The mean indices, the absorption, its onsets and the efficiency are from n and k averaged over the three principal polarisations, whose permittivities are the eigenvalues of the complex tensor. The electronic permittivity is the mean of those eigenvalues in the static limit, and so needn't be the mean index squared. At 589 nm the three polarisations have indices of 2.04, 2.17 and 2.52, and coefficients 4πk/λ of 0.37, 0.57 and 31 per μm. The principal polarisations aren't all linear here, so their indices differ from those of linear ones, which give the birefringence. Where the polarisations differ much, a real film or powder can be far from their mean, depending on its grains' size and orientation.", "Sunlight (AM1.5G) offers 37.5 mA/cm² above the band gap of 1.25 eV, of which a film 500 nm thick on a mirror, with no reflection at its front, absorbs 29.3 by direct transitions. With only the radiative loss of a perfect absorber with that gap, a film's efficiency would be 25.6%. That is as uncertain as the absorption near the edge.", "The shift exceeds the gap that it corrects, so the strength of the absorption near the edge is uncertain. Where that absorption is strong, the index is uncertain too, even at long wavelengths. In a magnet one shift for all transitions is crude, and those within an ion's own shell, which colour many such crystals, are missing. If p, d or f levels of Re form a band edge, spin–orbit coupling mixes them, which can brighten a weak or forbidden transition, though not one that parity forbids.", "HSE06 can hold up moments and open a false gap in a compound of a 4d or 5d metal that is really a metal, as many ruthenates and molybdates are.", "The remaining notes are on the crystal's structure and ground state.", "In r²SCAN, a gap as narrow as this crystal's is often half the real one, or less."]}, "run_times": {"this_property": ["HSE06 single point with band energies (30 atoms, 12 k-points, bands at 3 k-points, spin-polarised): 84 s on 32 vCPUs (Intel Xeon).", "r²SCAN single point with independent-particle optics, 2 runs (30 atoms, 96 k-points, spin-polarised): 1.8 min (1 k-point for the optics, 131 empty bands) and 86 min (183 empty bands, k·p interpolation between the k-points) on 16 vCPUs.", "Together these used 24 vCPU-hours."]}}